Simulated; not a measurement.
{"formula": "BaAl4S7", "space_group": "Pmn2_1", "property": "surface energy and band edges", "of": {"face": "(1 0 0)", "terminations": ["BaS, with AlS2 at 1.77 Å beneath it as cut", "AlS2, with Al2S2 at 1.96 Å beneath it as cut"]}, "method": {"name": "r²SCAN on a slab, with HSE06 for the band edges that are marked so", "program": "dft", "known_error": "In our tests on ten faces, ionisation energies were on average 0.4 eV off in HSE06 and 0.8 in r²SCAN, and up to 1.1 and 1.7 too low (MgO), and seven faces' affinities 0.3 and 0.4 eV off on average, and up to 0.9 and 1.2; the surface energy is untested."}, "notes": ["The band edges are the crystal's own, and leave out the face's states in the gap, which either side may hold.", "The cut breaks 13.5 Ba–S (3.40 to 3.80 Å) and 2.7 Al–S (2.23 Å) bonds per nm², for the two new faces together.", "The slab's two sides differ, so its energy and stress are their means, and any pair of numbers is in the order of the terminations.", "The slab is bare and stoichiometric. A learned potential (PET-OMat) chose its cut and starting positions, from which r²SCAN relaxed it, with its middle held. A reconstruction may have been missed.", "The remaining notes are on the crystal's structure and ground state.", "The gap in r²SCAN is typically 20 to 30% too narrow, by our tests."], "values": {"mean_surface_energy_J_per_m2": 0.59, "ionisation_energy_eV": [5.62, 6.53], "electron_affinity_eV": [2.04, 2.95], "ionisation_energy_hse06_eV": [6.04, 6.95], "electron_affinity_hse06_eV": [1.89, 2.8], "filled_surface_states_above_valence_top_eV": 0.65, "empty_surface_states_below_conduction_bottom_eV": 0.31, "mean_tensile_surface_stress_averaged_over_directions_N_per_m": 0.0, "outer_atoms_move_out_from_slab_middle_A": [{"Ba": -0.49, "S": 0.17}, {"S": {"least": -0.03, "greatest": 0.11}, "Al": -0.45}]}, "structure": {"cell": {"a": 14.908, "b": 6.253, "c": 5.924}, "sites": [["Ba", "2a", 0, 0.1566, 0], ["Al", "4b", 0.1194, 0.6711, 0.4009], ["Al", "4b", 0.2479, 0.1848, 0.4179], ["S", "2a", 0, 0.856, 0.5152], ["S", "4b", 0.1168, 0.3283, 0.5058], ["S", "4b", 0.1193, 0.6939, 0.0232], ["S", "4b", 0.2511, 0.1672, 0.0286]], "relaxed_in": "r²SCAN", "starting_structure": "a measured one from the Crystallography Open Database", "slab": {"atoms": 48, "thickness_A": 29.8, "surface_cell": {"a": 5.92, "b": 6.25, "gamma": 90.0}}}, "ground_state": {"method": "r²SCAN", "program": "dft", "energy_above_hull_meV_per_atom": 0, "magnetic_order": "none"}, "notes_on_the_results": {"notes": ["Another cut of this face gives 0.65 J/m²."]}, "run_times": {"this_property": ["The learned potential PET-OMat, first guess at the structure, which DFT may not use (24 atoms): 8 s on 4 vCPUs (AMD EPYC).", "The learned potential PET-OMat, screening and relaxations of candidate slabs, 5 runs: from 58 s (at most 128 atoms, 1 face) to 5.2 min (at most 128 atoms, 14 faces) on 16 vCPUs, summing to 15 min.", "r²SCAN single point, 16 runs: from 20 s (48 atoms, 16 k-points) to 2.4 min (72 atoms, 36 k-points, cell with vacuum) on 16 vCPUs (AMD EPYC), summing to 13 min.", "r²SCAN single point, 11 runs: from 16 s (24 atoms, 6 k-points, cell with vacuum) to 45 s (48 atoms, 3 k-points, cell with vacuum) on 4 vCPUs, summing to 6.3 min.", "r²SCAN relaxation in a fixed cell, 12 runs (cell with vacuum): from 20 s (24 atoms, 9 k-points, 5 steps) to 75 s (96 atoms, 6 k-points, 6 steps) on 16 vCPUs, summing to 8.4 min.", "r²SCAN single point with band energies, 6 runs (cell with vacuum): from 81 s (48 atoms, 16 k-points, bands at 29 k-points) to 2.6 min (96 atoms, 8 k-points, bands at 22 k-points) on 16 vCPUs (AMD EPYC), summing to 12 min.", "r²SCAN single point with band energies, 2 runs (24 atoms, bands at 1 k-point): 13 s (12 k-points) and 17 s (18 k-points) on 4 vCPUs (AMD EPYC).", "HSE06 single point with band energies (24 atoms, 12 k-points, bands at 3 k-points): 32 s on 16 vCPUs (AMD EPYC).", "HSE06 single point, 6 runs (cell with vacuum): from 94 s (24 atoms, 6 k-points) to 18 min (48 atoms, 3 k-points) on 16 vCPUs (AMD EPYC), summing to 45 min.", "Together these used 25 vCPU-hours.", "These runs were for 7 cuts of its faces together."]}}